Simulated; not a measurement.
{"formula": "BaSO3", "space_group": "Pm", "property": "infrared spectrum", "method": {"name": "r²SCAN, from the harmonic vibrations at Γ and the Born charges", "program": "dft", "known_error": "In our tests of r²SCAN on 200 measured infrared and Raman lines of 41 crystals, half of the frequencies were within 1.6% and nine in ten within 7%, soft ones worst, but no intensity was compared with a measurement."}, "notes": ["By symmetry, the optical modes are 16A′ + 11A″, seen in both Raman and infrared spectra.", "Only a few kinds of bond are examined in naming a mode's motion, so it may also stretch others.", "The lines are at their harmonic, transverse frequencies. Stability away from Γ wasn't calculated. Intensities are areas, averaged over directions and for a mole of the formula as it's written. A relative one has the largest as 100. Brackets give the direction of the field that is absorbed. Only the main shares of the kinetic energy are given.", "The remaining notes are on the crystal's structure and ground state.", "The gap in r²SCAN is typically 20 to 30% too narrow, by our tests."], "caution": "The crystal's structure or ground state is in some doubt; see the notes after the results.", "structure": {"cell": {"a": 4.662, "b": 5.49, "c": 6.842, "beta": 107.72}, "sites": [["Ba", "1a", 0, 0, 0], ["Ba", "1b", 0.3023, 0.5, 0.5545], ["S", "1a", 0.7249, 0, 0.4558], ["S", "1b", 0.5004, 0.5, 0.0907], ["O", "1a", 0.3807, 0, 0.4061], ["O", "1b", 0.1924, 0.5, 0.1302], ["O", "2c", 0.4853, 0.279, 0.9504], ["O", "2c", 0.8289, 0.2204, 0.598]], "relaxed_in": "r²SCAN", "starting_structure": "a calculated one from the Alexandria database"}, "values": {"infrared_active_lines": 27, "strongest_line_cm-1": 900, "its_intensity_km_per_mol": 829, "total_intensity_km_per_mol": 2446, "highest_polar_longitudinal_frequency_cm-1": 992, "lines": [{"frequency_cm-1": 53, "symmetry": "A′ (⊥ b)", "relative_intensity": 0, "raman_active": true, "kinetic_energy": "Ba 64%, O 20%, S 16%"}, {"frequency_cm-1": 77, "symmetry": "A″ (∥ b)", "relative_intensity": 0, "raman_active": true, "kinetic_energy": "Ba 73%"}, {"frequency_cm-1": 96, "symmetry": "A′ (⊥ b)", "relative_intensity": 0, "raman_active": true, "kinetic_energy": "Ba 90%"}, {"frequency_cm-1": 121, "symmetry": "A″ (∥ b)", "relative_intensity": 10, "raman_active": true, "kinetic_energy": "O 53%, S 24%, Ba 23%"}, {"frequency_cm-1": 124, "symmetry": "A′ (⊥ b)", "relative_intensity": 2, "raman_active": true, "kinetic_energy": "O 39%, S 33%, Ba 29%"}, {"frequency_cm-1": 132, "symmetry": "A′ (⊥ b)", "relative_intensity": 11, "raman_active": true, "kinetic_energy": "O 44%, Ba 29%, S 27%"}, {"frequency_cm-1": 136, "symmetry": "A″ (∥ b)", "relative_intensity": 2, "raman_active": true, "kinetic_energy": "O 40%, S 32%, Ba 27%", "motion": "shifts SO₃ groups"}, {"frequency_cm-1": 139, "symmetry": "A′ (⊥ b)", "relative_intensity": 14, "raman_active": true, "kinetic_energy": "Ba 40%, O 35%, S 24%", "motion": "shifts SO₃ groups"}, {"frequency_cm-1": 158, "symmetry": "A″ (∥ b)", "relative_intensity": 4, "raman_active": true, "kinetic_energy": "O 88%", "motion": "turns SO₃ groups"}, {"frequency_cm-1": 162, "symmetry": "A′ (⊥ b)", "relative_intensity": 1, "raman_active": true, "kinetic_energy": "O 51%, S 39%", "motion": "shifts SO₃ groups"}, {"frequency_cm-1": 168, "symmetry": "A″ (∥ b)", "relative_intensity": 2, "raman_active": true, "kinetic_energy": "O 95%", "motion": "turns SO₃ groups"}, {"frequency_cm-1": 186, "symmetry": "A″ (∥ b)", "relative_intensity": 2, "raman_active": true, "kinetic_energy": "O 97%", "motion": "turns SO₃ groups"}, {"frequency_cm-1": 194, "symmetry": "A′ (⊥ b)", "relative_intensity": 7, "raman_active": true, "kinetic_energy": "O 91%", "motion": "turns SO₃ groups"}, {"frequency_cm-1": 194, "symmetry": "A″ (∥ b)", "relative_intensity": 2, "raman_active": true, "kinetic_energy": "O 98%", "motion": "turns SO₃ groups"}, {"frequency_cm-1": 202, "symmetry": "A′ (⊥ b)", "relative_intensity": 2, "raman_active": true, "kinetic_energy": "O 95%", "motion": "turns SO₃ groups"}, {"frequency_cm-1": 482, "symmetry": "A″ (∥ b)", "relative_intensity": 5, "raman_active": true, "kinetic_energy": "O 87%", "motion": "bends SO₃ groups"}, {"frequency_cm-1": 487, "symmetry": "A′ (⊥ b)", "relative_intensity": 3, "raman_active": true, "kinetic_energy": "O 88%", "motion": "bends SO₃ groups"}, {"frequency_cm-1": 489, "symmetry": "A″ (∥ b)", "relative_intensity": 0, "raman_active": true, "kinetic_energy": "O 88%", "motion": "bends SO₃ groups"}, {"frequency_cm-1": 498, "symmetry": "A′ (⊥ b)", "relative_intensity": 3, "raman_active": true, "kinetic_energy": "O 87%", "motion": "bends SO₃ groups"}, {"frequency_cm-1": 623, "symmetry": "A′ (⊥ b)", "relative_intensity": 9, "raman_active": true, "kinetic_energy": "O 67%, S 33%", "motion": "bends SO₃ groups"}, {"frequency_cm-1": 626, "symmetry": "A′ (⊥ b)", "relative_intensity": 5, "raman_active": true, "kinetic_energy": "O 70%, S 30%", "motion": "bends SO₃ groups"}, {"frequency_cm-1": 900, "symmetry": "A″ (∥ b)", "relative_intensity": 100, "raman_active": true, "kinetic_energy": "O 59%, S 41%", "motion": "stretches S–O antisymmetrically"}, {"frequency_cm-1": 901, "symmetry": "A′ (⊥ b)", "relative_intensity": 18, "raman_active": true, "kinetic_energy": "O 62%, S 38%", "motion": "stretches S–O antisymmetrically"}, {"frequency_cm-1": 923, "symmetry": "A′ (⊥ b)", "relative_intensity": 61, "raman_active": true, "kinetic_energy": "O 62%, S 38%", "motion": "stretches S–O antisymmetrically"}, {"frequency_cm-1": 925, "symmetry": "A″ (∥ b)", "relative_intensity": 0, "raman_active": true, "kinetic_energy": "O 59%, S 40%", "motion": "stretches S–O antisymmetrically"}, {"frequency_cm-1": 945, "symmetry": "A′ (⊥ b)", "relative_intensity": 31, "raman_active": true, "kinetic_energy": "O 71%, S 29%", "motion": "stretches S–O"}, {"frequency_cm-1": 961, "symmetry": "A′ (⊥ b)", "relative_intensity": 2, "raman_active": true, "kinetic_energy": "O 69%, S 31%", "motion": "stretches S–O"}]}, "ground_state": {"method": "r²SCAN", "program": "dft", "energy_above_hull_meV_per_atom": 100, "magnetic_order": "none"}, "notes_on_the_results": {"notes": ["The Born charges, as means over directions and each element's atoms, are 2.72 for Ba, 2.25 for S and −1.66 for O. A line's dipole needn't follow from the mean Born charges, since their principal values run from 1.23 to 2.86 for S and from −2.63 to −1.04 for O.", "The remaining notes are on the crystal's structure and ground state.", "Another structure of this formula, one from the Materials Project in space group P2_1/m, lies 14 meV per atom below the crystal."]}, "run_times": {"this_property": ["r²SCAN DFPT Γ-point phonons, permittivity and Born charges with their ground state (10 atoms, 60 k-points, further k-points of its own for the field's response): 35 s on 16 vCPUs (Intel Xeon)."]}}